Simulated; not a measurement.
{"formula": "K3Na3CdCl8", "space_group": "R-3m", "property": "electric field gradients and quadrupole couplings", "method": {"name": "r²SCAN+rVV10", "program": "dft", "known_error": "In our tests on 74 crystals, 83 quadrupole couplings of various elements lay typically 10% from the measured ones, and within 25% four times in five, though small ones can be far off."}, "notes": ["The gradients are for atoms at rest. Vzz is the tensor's principal value of largest size. A coupling is the size of eQVzz/h, for the isotope's tabulated quadrupole moment Q (Stone, IAEA, INDC(NDS)-0833, 2021). A site's number counts its element's sites in the structure's order.", "The remaining notes are on the crystal's structure and ground state.", "The gap of a halide in r²SCAN+rVV10 is typically 25 to 35% too narrow, by our tests."], "structure": {"cell": {"a": 8.097, "c": 21.25}, "sites": [["K", "9d", 0.5, 0, 0.5], ["Na", "9e", 0.5, 0, 0], ["Cd", "3a", 0, 0, 0], ["Cl", "6c", 0, 0, 0.26], ["Cl", "18h", 0.1576, 0.8424, 0.0694]], "relaxed_in": "r²SCAN+rVV10", "starting_structure": "a calculated one from the Alexandria database"}, "values": {"sites": {"K": {"Vzz_1e21_V_per_m2": -1.65, "asymmetry": 0.01, "isotope": "39K", "quadrupole_coupling_size_MHz": 2.41, "highest_NQR_line_MHz": 1.2}, "Na": {"Vzz_1e21_V_per_m2": 0.27, "asymmetry": 0.22, "isotope": "23Na", "quadrupole_coupling_size_MHz": 0.677, "highest_NQR_line_MHz": 0.341}, "Cd": {"Vzz_1e21_V_per_m2": 1.23, "asymmetry": 0.0}, "Cl1": {"Vzz_1e21_V_per_m2": 0.55, "asymmetry": 0.0, "Vzz_axis": "along c", "isotope": "35Cl", "quadrupole_coupling_size_MHz": 1.09, "highest_NQR_line_MHz": 0.545}, "Cl2": {"Vzz_1e21_V_per_m2": 5.07, "asymmetry": 0.11, "Vzz_axis": "towards a neighbouring Cd", "isotope": "35Cl", "quadrupole_coupling_size_MHz": 10.0, "highest_NQR_line_MHz": 5.02}}}, "ground_state": {"method": "r²SCAN+rVV10", "program": "dft", "energy_above_hull_meV_per_atom": 26, "magnetic_order": "none"}, "notes_on_the_results": {"notes": ["By Löwdin's projections, Cl1's p orbital along the axis of Vzz holds 1.93 electrons, and the two across it 1.93 each on average; Cl2's p orbital along the axis of Vzz holds 1.88 electrons, and the two across it 1.94 each on average. These counts move charge from anions to cations, so they compare only between sites with like neighbours, and to about 0.03 electron. In our tests an imbalance of under 0.2 electron followed the gradient poorly."]}, "run_times": {"this_property": ["r²SCAN+rVV10 single point with electric field gradients (15 atoms, 100 k-points): 14 s on 4 vCPUs (Intel Xeon).", "r²SCAN+rVV10 single point (15 atoms, 100 k-points): 34 s on 4 vCPUs (Intel Xeon).", "Together these used 3.2 vCPU-minutes."]}}